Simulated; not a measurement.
{"formula": "Cd2SnO4", "space_group": "Pbam", "property": "relaxed structure and ground state", "method": {"name": "BLYP", "program": "dft", "in_general": "The crystal is relaxed with density functional theory in a plane-wave PAW code, using BLYP, a GGA functional, with spin. DFT starts from a learned potential's guess (PET-MAD or PET-OMat) where that lies near the starting structure, and from the starting structure too where the guess goes far. A few collinear magnetic orders are tried wherever a moment survives, and the relaxation keeps the starting symmetry unless such an order lowers it. All this is at 0 K, for perfectly ordered crystals, without zero-point energy, spin–orbit coupling, a Hubbard U or long-range dispersion forces."}, "values": {"volume_Å3_per_atom": 13.72, "density_g_per_cm3": 7.04, "formation_energy_eV_per_atom": -1.285, "band_gap_eV": 0.33, "least_direct_gap_eV": 0.34, "magnetic_order": "none"}, "structure": {"cell": {"a": 5.694, "b": 10.294, "c": 3.278}, "sites": [["Cd", "4g", 0.0565, 0.3242, 0], ["Sn", "2b", 0, 0, 0.5], ["O", "4g", 0.2355, 0.0385, 0], ["O", "4h", 0.1356, 0.8099, 0.5]], "relaxed_in": "BLYP", "starting_structure": "a measured one from the Crystallography Open Database", "before_relaxation": {"space_group": "Pbam", "cell": {"a": 5.546, "b": 9.888, "c": 3.193}, "sites": [["Cd", "4g", 0.058, 0.32, 0], ["Sn", "2b", 0, 0, 0.5], ["O", "4g", 0.21, 0.05, 0], ["O", "4h", 0.13, 0.81, 0.5]]}}, "measured": ["Measured at an unlisted temperature: a = 5.546 Å, b = 9.888 Å and c = 3.193 Å (Trömel, Zeitschrift für anorganische und allgemeine Chemie 371, 237, 1969; COD 1522049). The relaxed volume is 9.7% larger. In the measured cell, the relaxed fractional coordinates put every atom within 0.19 Å of its measured place."], "notes_on_the_results": {"notes": ["Relaxed Cd₂SnO₄: space group Pbam, 14 atoms in the primitive cell, 13.72 Å³ per atom, 7.04 g/cm³", "Neighbours: Cd has 6 O at 2.31 to 2.50 Å [CdO₆ trigonal prism]. Sn has 6 O (2 at 2.10 and 4 at 2.15 Å) [SnO₆ octahedron, angles 81 to 99°]. O1 has 2 Sn at 2.15 Å and 2 Cd at 2.31 and 2.50 Å. O2 has 1 Sn at 2.10 Å and 4 Cd (2 at 2.40 and 2 at 2.41 Å). The shortest Cd–Cd distance is 3.23 Å, Sn–Sn 3.28 Å and Cd–Sn 3.51 Å.", "DFT ends in this structure both from the starting structure and from a learned potential's guess.", "Formation energy: −1.285 eV per atom, from hcp Cd (space group P6_3/mmc), grey Sn (space group Fd-3m) and O₂ molecules.", "Magnetism: no moments survive from a start with parallel spins.", "Band gap (BLYP): 0.33 eV, indirect, from the zone-boundary point k = (0, 0, 0.5) to Γ. The least direct gap is 0.34 eV, at Γ. Here k is in the reciprocal axes of the conventional cell."]}, "run_times": {"this_calculation": ["BLYP single point, 7 runs (14 atoms): from 5 s (64 k-points, light settings) to 29 s (60 k-points, spin-polarised) on 4 vCPUs, summing to 2.2 min.", "BLYP relaxation, 2 runs (14 atoms): 27 s (60 k-points, 6 steps) and 40 s (112 k-points, 7 steps) on 4 vCPUs (Intel Xeon).", "BLYP single point with band energies, 2 runs (14 atoms, 112 k-points): 14 s (bands at 8 k-points) and 27 s (bands at 121 k-points) on 4 vCPUs (Intel Xeon).", "Together these used 16 vCPU-minutes."]}}